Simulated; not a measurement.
{"formula": "BaPdNpTe3", "space_group": "P2_1/m", "property": "relaxed structure and formation energy", "method": {"name": "r²SCAN+rVV10", "program": "dft", "known_error": "On compounds of Pa to Cm in our tests, with or without rVV10, it missed over 50 measured formation enthalpies by 0.07 to 0.08 eV per atom and 147 volumes by 2.2% on average."}, "notes": ["A learned potential took the relaxation's first steps, and DFT finished it. No distortion of lower symmetry was looked for, except any that an order of spins or orbitals brings, so the crystal may be unstable against one.", "The hull is built from a list of measured and predicted phases of these elements, in the same method. Most of those were relaxed by a learned potential and then loosely by DFT, which in a few left the potential's cell as it was.", "In our tests the cohesive energies of 22 transition metals missed by 0.4 eV per atom on average, and a compound carries its elements' errors in proportion.", "In our tests the cohesive energies of Th to Cm missed by up to 1 eV per atom.", "The states at the Fermi level are averaged over about 0.1 eV.", "A label such as Te1 counts that element's sites, in the structure's order.", "The formation energy is relative to bcc Ba, fcc Pd (ferromagnetic in r²SCAN+rVV10, unlike the real metal; the moments lower that metal by about 10 meV per Pd atom), α-Np and trigonal Te.", "Our list of phases has no other structure of this formula, so none was compared.", "A partly filled 5f shell has several states in r²SCAN, and a calculation can end in one that is up to 0.1 eV per atom above the lowest, with another gap and another ranking of the magnetic orders. In our tests, r²SCAN's volumes for metals with moments on uranium, plutonium or americium ran from 6% too small to 15% too large.", "The moments on neptunium are the spins alone, without the orbital moment, which opposes the spin and is usually as large or larger. The real moments on neptunium, and their order, may be quite different, and in many such metals they vanish.", "Neptunium has no stable isotope, so this crystal is radioactive.", "DFT can miss strong correlation in the 5f bands of neptunium, so the real states at the Fermi level may be quite different.", "r²SCAN+rVV10 can give a metal moments that are too large, or that the real one lacks, and can choose the wrong order."], "caution": "Some of these results are doubtful; see the notes after them.", "structure": {"cell": {"a": 9.309, "b": 4.518, "c": 9.888, "beta": 104.18}, "sites": [["Ba", "2e", 0.1831, 0.25, 0.2446], ["Pd", "2e", 0.0859, 0.25, 0.5766], ["Np", "2e", 0.6773, 0.25, 0.1582], ["Te", "2e", 0.1038, 0.25, 0.8718], ["Te", "2e", 0.5562, 0.25, 0.8257], ["Te", "2e", 0.7883, 0.25, 0.4775]], "relaxed_in": "r²SCAN+rVV10", "before_relaxation": {"source": "a calculated one from the Alexandria database", "space_group": "P2_1/m", "cell": {"a": 9.292, "b": 4.476, "c": 9.992, "beta": 105.93}, "sites": [["Ba", "2e", 0.1906, 0.25, 0.2525], ["Pd", "2e", 0.0861, 0.25, 0.5868], ["Np", "2e", 0.6801, 0.25, 0.1597], ["Te", "2e", 0.1052, 0.25, 0.8723], ["Te", "2e", 0.5529, 0.25, 0.8342], ["Te", "2e", 0.7756, 0.25, 0.4705]]}}, "values": {"formation_energy_eV_per_atom": -1.324, "energy_above_hull_meV_per_atom": null, "cohesive_energy_eV_per_atom": 4.51, "band_gap_eV": 0.0, "states_at_fermi_level_per_eV_per_atom": 0.33, "unenhanced_sommerfeld_coefficient_mJ_per_K2_per_mol_of_atoms": 0.77, "density_g_per_cm3": 7.11, "volume_Å3_per_atom": 33.6, "magnetic_order": "ferromagnetic", "kind_of_order_is_decided_in_this_method": false, "net_moment_μB_per_formula_unit": 3.88, "formation_energy_with_spin_orbit_eV_per_atom": -1.288, "band_gap_with_spin_orbit_eV": 0.0, "states_at_fermi_level_with_spin_orbit_per_eV_per_atom": 0.39, "dimensions_of_bonding": 3, "is_polar": false, "nearest_neighbours_Å": {"Pd–Te": 2.66, "Np–Te": 3.07, "Ba–Te": 3.47}, "neighbours": {"Ba": "7 Te at 3.47 to 3.58 Å", "Pd": "4 Te (2 at 2.66, 1 at 2.70 and 1 at 2.88 Å) and 2 Pd at 2.96 Å [PdTe₄ tetrahedron, angles 100 to 116°]", "Np": "6 Te at 3.07 to 3.20 Å [NpTe₆ octahedron]", "Te1": "1 Pd at 2.88 Å, 2 Np at 3.10 Å and 3 Ba (2 at 3.47 and 1 at 3.58 Å)", "Te2": "3 Np (2 at 3.17 and 1 at 3.20 Å) and 2 Ba at 3.51 Å", "Te3": "3 Pd (2 at 2.66 and 1 at 2.70 Å), 1 Np at 3.07 Å and 2 Ba at 3.52 Å"}, "shortest_distances_of_other_pairs_Å": {"Ba–Pd": 3.61, "Pd–Np": 3.74}, "lowest_mixture_of_other_formulas": null, "energy_above_that_mixture_meV_per_atom": null}, "notes_on_the_results": {"notes": ["The values with spin–orbit coupling rest on a further run, with no atom moved and the spins started along c. All the others leave it out. With Pa to Cm we haven't tested the coupling's effect on the formation energy against measurement, and it can differ much between functionals and between programs. The coupling's change in the states at the Fermi level is only rough, above all near a band's edge, since its tetrahedra aren't corrected for the bands' curvature.", "Spin–orbit coupling's changes are from two runs, with it and without it. The run without it is a repeat with damped mixing, since a first one ended in another state. The run without it has the ground state's energy to within 3 meV per atom, and no repeat with it ended clearly lower, though a few starts can't rule out a lower state.", "Through its 7 Te, Ba shares faces with 2 Ba, edges with 2 Ba, 3 Pd and 4 Np, and corners with 3 Pd and 6 Np. Through its 4 Te, Pd shares edges with 3 Ba, 2 Pd and 2 Np, and corners with 3 Ba, 2 Pd (Pd–Te–Pd 116°) and 1 Np. Through its 6 Te, Np shares edges with 4 Ba, 2 Pd and 4 Np, and corners with 6 Ba and 1 Pd.", "The magnetic order is undecided, since the states that were compared may fill their orbitals differently."]}, "run_times": {"relaxation_and_ground_state": ["The learned potential PET-OMat, first guess at the structure, which DFT may not use (12 atoms): 8 s on 4 vCPUs (Intel Xeon).", "r²SCAN+rVV10 single point (12 atoms, 30 k-points, spin-polarised): 3.0 min on 4 vCPUs (AMD EPYC).", "r²SCAN+rVV10 single point, 15 runs (spin-polarised): from 77 s (12 atoms, 80 k-points, light settings) to 24 min (12 atoms, 240 k-points) on 16 vCPUs, summing to 88 min.", "r²SCAN+rVV10 single point, 3 runs (spin-polarised): from 4.8 min (12 atoms, 280 k-points) to 27 min (24 atoms, 140 k-points) on 32 vCPUs (AMD EPYC), summing to 56 min.", "r²SCAN+rVV10 relaxation, with its SCF unconverged, 2 runs (spin-polarised): 4.5 min (12 atoms, 100 k-points) and 14 min (24 atoms, 48 k-points) on 16 vCPUs (Intel Xeon).", "r²SCAN+rVV10 relaxation, 2 runs (spin-polarised): 18 min (12 atoms, 100 k-points, 9 steps) and 23 min (24 atoms, 48 k-points, 5 steps) on 32 vCPUs.", "r²SCAN+rVV10 single point, with its SCF unconverged (24 atoms, 140 k-points, spin-polarised): 24 min on 16 vCPUs (Intel Xeon).", "r²SCAN+rVV10 single point with band energies, with its SCF unconverged (12 atoms, 280 k-points, bands at 191 k-points, spin-polarised): 7.9 min on 16 vCPUs (Intel Xeon).", "r²SCAN+rVV10 single point with band energies (12 atoms, 280 k-points, bands at 191 k-points, spin-polarised): 12 min on 32 vCPUs (Intel Xeon).", "r²SCAN+rVV10 single point with density of states, 2 runs (12 atoms, 48 k-points, 384-point k-mesh for the density of states, spin-polarised): 3.3 to 12 min each on 16 vCPUs (Intel Xeon).", "r²SCAN+rVV10+SOC single point with density of states, 3 runs (12 atoms, 48 k-points, 384-point k-mesh for the density of states): 17 to 47 min each on 16 vCPUs (Intel Xeon), summing to 94 min.", "r²SCAN+rVV10 single point with density of states, with its SCF unconverged (12 atoms, 48 k-points, 384-point k-mesh for the density of states, spin-polarised): 8.8 min on 4 vCPUs (Intel Xeon).", "Together these used 125 vCPU-hours."]}}